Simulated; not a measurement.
{"formula": "La7Ru2Ag2", "space_group": "Cmmm", "property": "Mössbauer parameters", "of": {"nucleus": "99Ru"}, "method": {"name": "r²SCAN", "program": "dft", "known_error": "In our tests its isomer shifts missed 11 measured ones by 0.06 mm/s on average, of a range of 1.9."}, "notes": ["The parameters are for atoms at rest. Velocities are for the γ ray of 89.4 keV. The coupling is eQVzz, for the excited level's tabulated quadrupole moment Q of +231 mb (Stone, IAEA, INDC(NDS)-0833, 2021).", "The isomer shift is against Ru metal, from the density at the nucleus by a straight line that is fitted to the measured shifts of 11 sites. Four of those are complex ions, which we calculated in salts of our own choice. We haven't compared this nucleus's calculated couplings with measured ones."], "structure": {"cell": {"a": 8.079, "b": 11.727, "c": 7.165}, "sites": [["La", "2a", 0, 0, 0], ["La", "4l", 0, 0.5, 0.2489], ["La", "8m", 0.25, 0.25, 0.2567], ["Ru", "4i", 0, 0.2993, 0], ["Ag", "4h", 0.1672, 0, 0.5]], "relaxed_in": "r²SCAN", "starting_structure": "a calculated one from the Alexandria database"}, "values": {"sites": {"Ru": {"isomer_shift_mm_per_s": 0.34, "quadrupole_coupling_mm_per_s": -0.62, "Vzz_1e21_V_per_m2": -8.05, "asymmetry": 0.42, "Vzz_axis": "along b"}}}, "ground_state": {"method": "r²SCAN", "program": "dft", "energy_above_hull_meV_per_atom": 101, "magnetic_order": "none"}, "notes_on_the_results": {"notes": ["By Löwdin's projections, Ru's d orbitals hold 7.49 electrons, and dxy + dx²−y² − (dxz + dyz)/2 − dz² is +0.02, with z along the axis of Vzz. These counts move charge from anions to cations, so they compare only between sites with like neighbours, and to about 0.03 electron. A positive imbalance makes Vzz more positive, but uneven p orbitals, which aren't counted, often outweigh it."]}, "run_times": {"this_property": ["r²SCAN single point with electric field gradients, 2 runs (11 atoms): 15 s (288 k-points) and 25 s (576 k-points) on 16 vCPUs (Intel Xeon).", "r²SCAN single point (11 atoms, 288 k-points): 19 s on 16 vCPUs (Intel Xeon).", "Together these used 16 vCPU-minutes."]}}